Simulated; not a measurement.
{"formula": "PrO", "space_group": "Fm-3m", "property": "surface energy and work function", "of": {"face": "(1 1 0)", "termination": "half a plane of PrO, with PrO at 1.80 Å beneath it as cut"}, "method": {"name": "r²SCAN on a slab", "program": "our DFT code", "known_error": "In our r²SCAN tests, work functions were 0.2 eV too low on average and up to 0.7 (37 faces of 16 crystals), and five elements' mean surface energies within 21% of measurement; compounds' are untested."}, "notes": ["The surface stress is rough: in our test on one face of a metal, it went from 0.8 to 1.9 N/m with the mesh and the thickness.", "The cut leaves half of one plane on each side, and a face that ends in a whole plane can have very different values.", "The cut breaks 21.9 Pr–O (2.54 Å) bonds per nm², for the two new faces together.", "The slab is bare and stoichiometric. A learned potential (PET-OMat) chose its cut and starting positions, from which r²SCAN relaxed it. A reconstruction may have been missed, and no other thickness was tried.", "The remaining notes are on the crystal's structure and ground state.", "Pr is calculated as trivalent, with its 4f electrons held in the core, so their moment and levels are left out. Its PAW file is pslibrary's, regenerated with an added f projector that was set by agreement with VASP."], "caution": "Some of these results are doubtful; see the notes after them.", "structure": {"cell": {"a": 5.088}, "sites": [["Pr", "4a", 0, 0, 0], ["O", "4b", 0.5, 0.5, 0.5]], "relaxed_in": "r²SCAN", "starting_structure": "a calculated one from the Materials Project", "slab": {"atoms": 36, "thickness_A": 16.2, "surface_cell": {"a": 5.09, "b": 7.2, "gamma": 90.0}}}, "values": {"surface_energy_J_per_m2": 1.23, "work_function_eV": 2.42, "tensile_surface_stress_averaged_over_directions_N_per_m": 1.2, "outer_atoms_move_out_from_slab_middle_A": {"Pr": -0.12, "O": -0.15}}, "ground_state": {"method": "r²SCAN", "program": "our DFT code", "energy_above_hull_meV_per_atom": 56, "magnetic_order_without_4f_moments": "none"}, "notes_on_the_results": {"notes": ["Those differ slightly, which adds to the error of any difference between the runs, and can by itself fail a check.", "Another cut of this face gives 1.4 J/m²."]}, "run_times": {"this_property": ["The learned potential PET-OMat, first guess at the structure, which DFT may not use (2 atoms): 7 s on 4 vCPUs (Intel Xeon).", "The learned potential PET-OMat, screening and relaxations of candidate slabs, 3 runs (at most 112 atoms): from 14 s (1 face) to 71 s (7 faces) on 16 vCPUs (AMD EPYC), summing to 1.7 min.", "Our DFT code, r²SCAN relaxation in a fixed cell, 5 runs (cell with vacuum): from 12 s (10 atoms, 121 k-points, 5 steps) to 2.0 min (36 atoms, 48 k-points, 7 steps) on 16 vCPUs (Intel Xeon), summing to 3.5 min.", "Our DFT code, r²SCAN single point (12 atoms, 256 k-points, cell with vacuum): 73 s on 4 vCPUs (Intel Xeon).", "Our DFT code, r²SCAN single point, 6 runs: from 21 s (2 atoms, 5,888 k-points) to 1.7 min (4 atoms, 3,312 k-points) on 4 vCPUs (Intel Xeon), summing to 5.4 min.", "Our DFT code, r²SCAN single point, 3 runs (cell with vacuum): from 22 s (18 atoms, 176 k-points) to 56 s (36 atoms, 88 k-points) on 16 vCPUs (Intel Xeon), summing to 1.9 min.", "Together these used 2.4 vCPU-hours.", "These runs were for 5 cuts of its faces together."]}}